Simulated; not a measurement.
{"formula": "GeSe0.75S1.25", "space_group": "Fdd2", "property": "random alloy", "of": {"alloy": "Ge(Se1-xSx)2", "x": 0.625}, "method": {"name": "r²SCAN+rVV10 on a special quasirandom cell of 72 atoms, at 0 K and without the entropy of mixing; the gap is HSE06's without spin–orbit coupling, self-consistent on one k-point, plus what a dense mesh adds in the end members, and with degenerate band edges averaged", "program": "The DFT code, and icet 4.0 for the arrangement", "known_error": "In our tests on 150 semiconductors to which it gave 1 to 4 eV, HSE06 missed the measured gap by 0.3 eV on average, and was up to about 1 eV too narrow in ionic ones."}, "notes": ["The distances are means over each shared site's 2 nearest atoms.", "Se is spread evenly over 3 kinds of site, though real atoms may prefer one.", "The formation energy is relative to diamond Ge, trigonal Se and orthorhombic S₈.", "Coordinates of k are in the reciprocal axes of the conventional cell."], "caution": "Some of these results are doubtful; see the notes after them.", "structure": {"cell": {"a": 11.983, "b": 22.966, "c": 7.007}, "sites": [["Ge", "8a", 0, 0, 0], ["Ge", "16b", 0.1256, 0.1377, -0.0155], [{"Se": 0.375, "S": 0.625}, "16b", 0.0498, 0.0741, 0.1998], [{"Se": 0.375, "S": 0.625}, "16b", 0.0598, 0.1285, 0.6811], [{"Se": 0.375, "S": 0.625}, "16b", 0.0893, 0.2292, 0.0893]], "relaxed_in": "r²SCAN+rVV10", "starting_structure": "one between the relaxed GeSe2 and GeS2, both begun in the structure of GeSe2, which is a calculated one from the Materials Project"}, "values": {"band_gap_eV": 2.95, "band_gap_with_spin_orbit_eV": 2.95, "gap_type": null, "bowing_at_this_x_eV": null, "end_members_gaps_in_this_structure_eV": {"GeSe2": 2.48, "GeS2": 3.55}, "mixing_energy_meV_per_atom": 3.1, "interaction_parameter_eV_per_shared_site": 0.02, "formation_energy_eV_per_atom": -0.351, "density_g_per_cm3": 3.55, "volume_Å3_per_atom": 26.78, "volume_above_vegards_law_percent": 0.2, "mean_nearest_neighbour_distances_Å": {"Ge–Se": 2.36, "Ge–S": 2.23}}, "ground_state": {"method": "r²SCAN+rVV10", "program": "dft", "energy_above_hull_meV_per_atom": 11}, "notes_on_the_results": {"notes": ["The valence top has only 37% of its weight near k = (1, 0.87, 0.2), unlike an end member's, so the gap counts as neither direct nor indirect. It may be narrower in a larger cell.", "The bowing has no value, since a band edge is unlike the end members'. Taken as they stand, the gaps would give 0.85 eV.", "Among measured and predicted phases the hull is of GeS2 (I-42d) and GeSe2 (I-42d), and lies 8 meV per atom below the end members in this structure, from which the mixing energy is taken.", "The structure is the supercell's average, in GeSe2's symmetry, and the atoms lie up to 0.25 Å from its sites. A learned potential took the relaxation's first steps, and DFT finished it."]}, "run_times": {"this_property": ["r²SCAN+rVV10 single point, 3 runs (18 atoms): from 27 s (15 k-points, spin-polarised) to 43 s (81 k-points) on 4 vCPUs, summing to 99 s.", "r²SCAN+rVV10 relaxation, 3 runs (18 atoms, 15 k-points): from 26 s to 51 s (both of those: 6 steps) on 4 vCPUs, summing to 1.8 min.", "r²SCAN+rVV10 single point with band energies, 4 runs (18 atoms, 21 k-points): from 32 s (bands at 28 k-points) to 70 s (bands at 24 k-points) on 4 vCPUs, summing to 3.5 min.", "The learned potential PET-MAD, first guess at the structure, which DFT may not use (18 atoms): 15 s on 4 vCPUs (Intel Xeon).", "r²SCAN+rVV10 single point, 4 runs (18 atoms): from 15 s (24 k-points, spin-polarised) to 39 s (32 k-points) on 4 vCPUs (AMD EPYC), summing to 95 s.", "r²SCAN+rVV10 single point (18 atoms, 96 k-points): 11 s on 16 vCPUs (Intel Xeon).", "r²SCAN+rVV10 relaxation, 2 runs (6 steps): 12 s (18 atoms, 20 k-points) and 1.7 min (72 atoms, 2×2×2 k-mesh) on 16 vCPUs (Intel Xeon).", "r²SCAN+rVV10 relaxation (18 atoms, 15 k-points, 5 steps): 35 s on 4 vCPUs (Intel Xeon).", "r²SCAN+rVV10 single point with band energies, 4 runs: from 8 s (18 atoms, 20 k-points, bands at 20 k-points) to 44 s (18 atoms, 20 k-points, bands at 55 k-points) on 16 vCPUs (Intel Xeon), summing to 1.8 min.", "r²SCAN+rVV10 single point with band energies, 2 runs (18 atoms, 4 k-points, bands at 5 k-points): 22 to 23 s each on 4 vCPUs (Intel Xeon).", "The learned potential PET-MAD, relaxations of the shaken end members, with the choice of their supercell (72 atoms): 50 s on 4 vCPUs (Intel Xeon).", "HSE06 single point with band energies, 4 runs (18 atoms, bands at 5 k-points): from 26 s (20 k-points) to 1.9 min (4 k-points) on 16 vCPUs (Intel Xeon), summing to 4.0 min.", "icet and the learned potential PET-MAD, search for a special quasirandom structure, and its relaxation to start DFT from (72 atoms): 46 s on 4 vCPUs (Intel Xeon).", "r²SCAN+rVV10+SOC single point with band energies, 2 runs (18 atoms, 4 k-points, bands at 5 k-points): 17 to 20 s each on 16 vCPUs (Intel Xeon).", "HSE06 single point with unfolded bands (72 atoms, 1 k-point, bands at 5 k-points): 45 min on 16 vCPUs (Intel Xeon).", "Together these used 15 vCPU-hours.", "Its runs, timed or not, include those on its pure end members."]}}